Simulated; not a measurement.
{"formula": "Bi4V2O11", "space_group": "Cm", "property": "relaxed structure and formation energy", "method": {"name": "r²SCAN", "program": "dft", "known_error": "On oxides and halides in our tests, it missed measured formation enthalpies by 0.07 eV per atom and volumes by 1% on average. Its competing phases and elements may have used any of our builds. Put on one zero, their energies agreed within 0.13 meV per atom in nine of ten, but about one magnetic run in fifty ended in another state."}, "notes": ["The values with spin–orbit coupling rest on a further run, with no atom moved. All the others leave it out. In our tests on four compounds of Pb, formation energies lay 0.12 eV per atom below measured enthalpies on average without the coupling, and 0.03 below with it.", "The hull is built from a list of measured and predicted phases of these elements, in the same method. Most of those were relaxed by a learned potential and then loosely by DFT, which in a few left the potential's cell as it was.", "In our tests the cohesive energies of 22 transition metals missed by 0.4 eV per atom on average, and a compound carries its elements' errors in proportion.", "Without spin–orbit coupling, which lowers free atoms of Tl, Pb, Bi and Po, the cohesive energy is too high.", "A label such as Bi1 counts that element's sites, in the structure's order.", "The formation energy is relative to rhombohedral Bi, bcc V and O₂ molecules.", "With spin–orbit coupling a gap in r²SCAN is usually too narrow, so it needn't be nearer the real one than the gap without."], "caution": "Some of these results are doubtful; see the notes after them.", "structure": {"cell": {"a": 6.054, "b": 14.491, "c": 5.967, "beta": 101.22}, "sites": [["Bi", "4b", 0, 0.1653, 0], ["Bi", "4b", -0.0071, 0.3308, 0.5028], ["V", "2a", 0.4486, 0, 1.0067], ["V", "2a", 0.9811, 0, 0.5337], ["O", "2a", 0.0846, 0, 0.2999], ["O", "2a", 0.2053, 0, 0.7801], ["O", "2a", 0.6775, 0, 0.899], ["O", "4b", 0.2113, 0.2482, 0.8309], ["O", "4b", 0.1438, 0.234, 0.3171], ["O", "4b", 0.3372, 0.3993, 0.5449], ["O", "4b", 0.4376, 0.0995, 0.1566]], "relaxed_in": "r²SCAN", "before_relaxation": {"source": "a calculated one from the Materials Project", "space_group": "Cm", "cell": {"a": 6.033, "b": 15.103, "c": 5.967, "beta": 99.65}, "sites": [["Bi", "4b", 0, 0.1708, 0], ["Bi", "4b", 0.0108, 0.3274, 0.4958], ["V", "2a", 0.4299, 0, 0.9776], ["V", "2a", 0.9931, 0, 0.5375], ["O", "2a", 0.016, 0, 0.2655], ["O", "2a", 0.2827, 0, 0.6842], ["O", "2a", 0.6967, 0, 0.9498], ["O", "4b", 0.1979, 0.2434, 0.7857], ["O", "4b", 0.2048, 0.255, 0.2844], ["O", "4b", 0.3625, 0.4015, 0.6026], ["O", "4b", 0.3674, 0.099, 0.1095]]}}, "values": {"formation_energy_eV_per_atom": -1.847, "energy_above_hull_meV_per_atom": 39, "cohesive_energy_eV_per_atom": 4.77, "band_gap_eV": 2.79, "gap_is_direct": false, "least_direct_gap_eV": 2.84, "density_g_per_cm3": 7.2, "volume_Å3_per_atom": 15.1, "magnetic_order": "none", "formation_energy_with_spin_orbit_eV_per_atom": -1.737, "band_gap_with_spin_orbit_eV": 2.57, "least_direct_gap_with_spin_orbit_eV": 2.68, "dimensions_of_bonding": 3, "is_polar": true, "nearest_neighbours_Å": {"V–O": 1.64, "Bi–O": 2.1}, "neighbours": {"Bi1": "6 O (3 at 2.14 to 2.23 and 3 at 2.80 to 2.97 Å) [distorted BiO₃ trigonal pyramid; 2 more O at 3.07 to 3.10 Å]", "Bi2": "5 O at 2.10 to 2.45 Å", "V1 and V2": "4 O at 1.64 to 1.80 Å [VO₄ tetrahedron, angles 106 to 117°]", "O1": "1 V at 1.64 Å and 2 Bi at 2.97 Å", "O2": "2 V at 1.80 Å (174° apart)", "O3": "1 V at 1.64 Å", "O4": "3 Bi (1 at 2.14, 1 at 2.23 and 1 at 2.45 Å)", "O5": "3 Bi (1 at 2.10, 1 at 2.17 and 1 at 2.38 Å)", "O6 and O7": "1 V at 1.71 Å and 2 Bi (1 at 2.26 to 2.28 and 1 at 2.80 to 2.86 Å)"}, "shortest_distances_of_other_pairs_Å": {"V–V": 3.59, "Bi–V": 3.62, "Bi–Bi": 3.8}, "lowest_mixture_of_other_formulas": [{"formula": "BiVO4", "space_group": "I4_1/a", "share_of_atoms": 0.642, "formation_energy_eV_per_atom": -2.116, "structure_is_from": "the Materials Project"}, {"formula": "Bi24V2O41", "space_group": "P222", "share_of_atoms": 0.358, "formation_energy_eV_per_atom": -1.446, "structure_is_from": "the Materials Project"}], "energy_above_that_mixture_meV_per_atom": 29}, "notes_on_the_results": {"notes": ["DFT reaches this structure both by itself and after a learned potential has taken the relaxation's first steps. No distortion of lower symmetry was looked for, except any that an order of spins or orbitals brings, so the crystal may be unstable against one.", "The crystal's relaxation moved far from the starting structure.", "Through its 6 O, Bi1 shares edges with 2 Bi, and corners with 5 Bi (Bi–O–Bi 107 to 129°) and 3 V. Through its 5 O, Bi2 shares edges with 2 Bi, and corners with 4 Bi (Bi–O–Bi 112 to 129°) and 2 V. Through its 4 O, V1 shares corners with 4 Bi and 1 V (V–O–V 174°). Through its 4 O, V2 shares corners with 6 Bi and 1 V (V–O–V 174°).", "Such an estimate is often off by about 10 meV per atom. The estimate rests on a structure that a learned potential relaxed, and DFT didn't.", "Another structure of this formula, one from the Materials Project in space group P2_1/c, lies 34 meV per atom below the crystal. That structure has a formation energy of −1.881 eV per atom and 14.4 Å³ per atom, and is listed with 34 atoms in its primitive cell. On its own mesh of k-points, that structure's gap is 2.7 eV in r²SCAN.", "No moments survive from a start with parallel spins.", "The band gap is indirect, from Γ to a point near k = (0.22, 1, 0.16). The least direct gap lies at Γ. Here k is in the reciprocal axes of the conventional cell.", "Without spin–orbit coupling, a wide gap in r²SCAN of an oxide of Bi is typically within about 10% of the measured edge of absorption."]}, "run_times": {"relaxation_and_ground_state": ["The learned potential PET-OMat, first guess at the structure, which DFT may not use (17 atoms): 13 s on 4 vCPUs (Intel Xeon).", "r²SCAN single point, 3 runs (17 atoms): from 10 s (32 k-points) to 27 s (36 k-points, spin-polarised) on 4 vCPUs (AMD EPYC), summing to 61 s.", "r²SCAN single point (17 atoms, 160 k-points): 15 s on 16 vCPUs (AMD EPYC).", "r²SCAN relaxation (17 atoms, 36 k-points, 10 steps): 14 s on 16 vCPUs (AMD EPYC).", "r²SCAN relaxation (17 atoms, 24 k-points, 11 steps): 29 s on 4 vCPUs (AMD EPYC).", "r²SCAN single point with band energies (17 atoms, 36 k-points, bands at 97 k-points): 13 s on 16 vCPUs (AMD EPYC).", "r²SCAN single point with band energies (17 atoms, 36 k-points, bands at 15 k-points): 16 s on 4 vCPUs (AMD EPYC).", "r²SCAN+SOC single point with band energies, 2 runs (17 atoms, 32 k-points): 23 s (bands at 13 k-points) and 29 s (with a search for the band edges over many further k-points) on 16 vCPUs (AMD EPYC).", "Together these used 33 vCPU-minutes."]}}